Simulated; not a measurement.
{"step": "Ti(N(CH3)2)2Cl2* + Al* → Ti(N(CH3)2)2Cl* + AlCl*", "face": "Al₃Ti(110)", "about": "Part of a network of reactions for the thermal atomic layer deposition of Al3Ti on itself. The slab was cut from the crystal at rev-vdW-DF2's lattice (a = 3.833, c = 8.610 Å), and is 8.1 Å thick, with its lowest 57% of atoms held and Al outermost. In rev-vdW-DF2 it had the lowest surface energy of 23 endings of 9 low-index faces that aren't polar, each in its smallest cell, at chemical potentials midway between those of the film's equilibria with its two neighbouring solids. In rev-vdW-DF2's tests of this slab with Cl, CO and an adatom, a finer k-mesh than the energies' moved an energy of adsorption by up to 0.03 eV (1.9%), a wider cell (where the site was the same) by 0.007 eV (0.5%), and more held layers by 0.07 eV (4.5%), where the percentages are of those energies' mean size.", "method": "Plane-wave PAW DFT in our DFT code. rev-vdW-DF2 made the structures and vibrations, from starts that learned potentials proposed, and r²SCAN+rVV10, optB88-vdW and RPBE are single points on those structures. optB88-vdW is close kin to rev-vdW-DF2, so their agreement shows little, and RPBE has no dispersion, so it binds large fragments too weakly. A star marks what is adsorbed. Each fragment is alone in its cell on a clean face, where a film that grows is crowded and rough. Energies are electronic, with no zero-point energy unless they say so. The slab is Al88Ti24, with its lowest 64 atoms held, in a cell of 1.87 nm² by 25 Å, with a dipole correction. Its k-mesh is 2×2 shifted for structures and 2×2 shifted for energies, which are extrapolated from a Gaussian smearing of 0.2 eV. Each energy had a search for lower electronic states. rev-vdW-DF2's also tested for a magnet, and the other methods have spin only where it found one. Wavenumbers are with the slab held still, so by the reduced mass the stretch of a bond to one of its atoms is too low, by up to about half where that atom is much the lighter. Reactants and products are each at their lowest found, and apart, from runs that aren't among those timed here. For a metal complex that any cycle doses, a whole silane, H2, O2, O3 and N2O, that is only among the forms in which it lands from the gas. Atoms count as bonded within 1.22 times the sum of their covalent radii plus 0.1 Å, and hollows of different stacking aren't told apart.", "search": "The learned potential PET-MAD began 18 scans and 40 guesses with the bonds half made, and refined the lowest, which it also tried at 24 other places. Another learned potential climbed from 32 copies of the lowest tops. DFT tried 2 of the lowest paths, and a lower one may exist. Moves between sites and conformers are taken to be faster than the step. One calculator jumped between all these structures, which is the likely cause of any warning on its trajectory's energy.", "known_errors": ["Against 15 barriers of small molecules on Ru, Rh, Ir and NiAl, derived from measurements (three are those of functionals that match molecular beams, one of them RPBE), the mean absolute error was 0.41 eV (46% of the mean size) in rev-vdW-DF2, 0.50 (55%) in r²SCAN+rVV10, 0.35 (39%) in optB88-vdW and 0.16 (18%) in RPBE. On average rev-vdW-DF2 put the 7 from the gas 0.56 eV (77%) too low, the 5 splittings on the surface 0.29 eV (31%) too low and the 3 recombinations 0.28 eV (22%) too high. In rev-vdW-DF2, 29 differences between them of over 0.2 eV (0.87 on average) were 58% off, and 86% had the right sign. So rev-vdW-DF2 missed our pass mark (0.2 eV and 25%, with differences under 50% off and 85% right in sign). RPBE met it. Trends between faces are barely tested. No measured case had a halogen, a precursor or a large ligand, or was on Mo or a silicide.", "In all 26 whole reactions that were checked against tabulated enthalpies (of metal halides, carbonyls and RuO₄), all four methods put the way from the gaseous precursor to the film too far uphill, by a mean 1.6 to 1.9 eV a molecule (47% to 57% of the mean size). Their spread doesn't show this error, and how it's shared among the steps is unknown.", "A random 162 steps were searched again on PET-MAD alone, about three times as hard and from another seed. In rev-vdW-DF2 its top was over 0.1 eV lower (about 14% of a typical barrier) in 24, and that much higher in 11. Only 10 of the lower ones were converged saddles that lead to the products, and those were at most 0.5 eV lower.", "As a test of the program alone, VASP made r²SCAN+rVV10 single points on the same structures for 1099 steps of smaller fragments without spin. Its barriers differed from our DFT code's by a mean 0.004 eV (0.6% of their mean size), and by at most 0.03."], "outcome": "The top is a saddle that was converged on DFT's forces, with a negative curvature along its mode. DFT relaxations from its two sides gave the structures before and after it. Those could stop at 0.05 eV/Å, so either may be a shelf and no true minimum.", "reaction_energy_eV": {"rev-vdW-DF2": -0.13, "r²SCAN+rVV10": -0.19, "optB88-vdW": -0.13, "RPBE": -0.48, "range": "0.35 eV, 151% of their mean size (0.06 eV without RPBE)", "signs": "agree"}, "in_rev-vdW-DF2": {"apart": {"Ti(N(CH3)2)2Cl2*": "Ti to 4 Al and 1 Ti; N to 1 Al (×2); Cl to 1 Al (×2)", "Al*": "Al to 5 Al", "AlCl*": "Al to 4 Al and 1 Ti", "Ti(N(CH3)2)2Cl*": "Ti to 4 Al and 1 Ti; N to 1 Al (×2)"}, "along_the_path": {"before": {"eV_against_the_top_on_the_structures_mesh": -1.05, "parting_Ti1–Cl20_Å": 2.39, "forming_Cl20–Al22_Å": 4.79, "bonded": "Ti to 4 Al and 1 Ti; N to 1 Al (×2); Cl to 1 Al (×2); Al to 5 Al"}, "top": {"eV_against_the_top_on_the_structures_mesh": 0.0, "parting_Ti1–Cl20_Å": 3.17, "forming_Cl20–Al22_Å": 2.45, "bonded": "Ti to 4 Al and 1 Ti; N to 1 Al (×2); Cl to 1 Al (×2); Al to 4 Al and 1 Ti"}, "after": {"eV_against_the_top_on_the_structures_mesh": -1.04, "parting_Ti1–Cl20_Å": 5.64, "forming_Cl20–Al22_Å": 2.13, "bonded": "Ti to 4 Al and 1 Ti; N to 1 Al (×2); Cl to 1 Al; Al to 4 Al and 1 Ti"}}, "at_the_top": {"bonds_to_the_slab_Å": {"Ti1–Ti(s)": [2.78], "Ti1–Al(s)": [2.88, 2.91, 2.97, 2.99], "N6–Al(s)": [2.01], "N15–Al(s)": [1.99], "Cl20–Al(s)": [2.7], "Cl21–Al(s)": [2.42], "Al22–Ti(s)": [2.57], "Al22–Al(s)": [2.81, 2.83, 2.96, 2.98]}, "own_bonds_Å": {"Ti1–N6": 2.18, "C2–N6": 1.49, "N6–C7": 1.48, "Ti1–N15": 2.24, "C11–N15": 1.49, "N15–C16": 1.48, "Ti1–Cl21": 2.4, "Cl20–Al22": 2.45}, "bader_charge_e": -1.6, "bader_charges_e": {"Ti1": 1.25, "C2": 0.3, "N6": -1.34, "C7": 0.28, "C11": 0.3, "N15": -1.35, "C16": 0.29, "Cl20": -0.83, "Cl21": -0.75, "Al22": 0.26}, "work_function_eV": {"clean": 4.31, "with_it": 3.93}, "d_band_centre_of_the_bonded_atoms_when_clean_eV": 1.23, "moment_of_the_cell_μB": 0.25, "largest_move_of_a_slab_atom_Å": 0.21, "wavenumbers_cm-1": "125i 55 72 76 87 105 118 125 140 164 173 178 186 193 210 217 229 237 254 261 268 287 298 312 317 338 398 415 505 533 880 884 1004 1011 1062 1066 1082 1085 1118 1119 1189 1195 1382 1384 1411 1412 1415 1419 1434 1435 1437 1443 1450 1451 2852 2862 2897 2899 2923 2928 2948 2950 3019 3030 3032 3039", "structure_Å": "Ti1 0.00 0.00 1.56; C2 -2.60 -1.35 2.98; H3 -2.20 -1.25 4.00; H4 -3.70 -1.30 3.03; H5 -2.32 -2.33 2.59; N6 -2.10 -0.26 2.10; C7 -2.74 0.99 2.58; H8 -2.40 1.23 3.60; H9 -2.51 1.83 1.92; H10 -3.84 0.87 2.60; C11 2.60 1.62 2.85; H12 2.31 2.56 2.36; H13 3.70 1.61 2.91; H14 2.20 1.63 3.88; N15 2.13 0.43 2.09; C16 2.90 -0.71 2.64; H17 3.98 -0.47 2.64; H18 2.75 -1.62 2.05; H19 2.60 -0.91 3.68; Cl20 -0.18 3.00 2.54; Cl21 0.27 -2.24 2.38; Al22 0.60 4.93 1.25; Ti(s) -0.05 0.00 -1.23; Al(s) 2.40 0.78 0.15; Al(s) -2.45 -0.73 0.18; Al(s) 0.19 2.49 -0.09; Al(s) -0.28 -2.54 0.04; Ti(s) 0.45 5.01 -1.32; Al(s) 2.98 5.92 0.06; Al(s) -1.98 4.25 -0.09; Al(s) 0.80 7.62 0.00"}}, "notes": ["Whatever has over nine atoms other than H is in a wider cell than the rest. Each energy is taken against its own cell's clean slab."], "run_times": ["a search for a fragment's poses with the learned potential PET-MAD (133 atoms): 1,255 s on 16 vCPUs (AMD EPYC).", "a search for a step's saddles with the learned potential PET-MAD (134 atoms): 1,665 s on 16 vCPUs (AMD EPYC).", "rev-vdW-DF2 search for a saddle and its ends in our DFT code, with the learned potential PET-MAD choosing the steps, 2 runs (134 atoms): 1,284 to 6,690 s each on 16 vCPUs (AMD EPYC).", "rev-vdW-DF2 relaxation of a slab in our DFT code (112 atoms): 39 s on 16 vCPUs (AMD EPYC).", "rev-vdW-DF2 single point on a slab in our DFT code, with a search for lower electronic states, 3 runs (112 to 134 atoms): 31 to 307 s each on 16 vCPUs (AMD EPYC).", "r²SCAN+rVV10 single point on a slab in our DFT code, with a search for lower electronic states, 2 runs (112 to 134 atoms): 267 to 997 s each on 16 vCPUs (AMD EPYC, Intel Xeon).", "optB88-vdW single point on a slab in our DFT code, with a search for lower electronic states, 2 runs (112 to 134 atoms): 34 to 338 s each on 16 vCPUs (AMD EPYC).", "RPBE single point on a slab in our DFT code, with a search for lower electronic states, 2 runs (112 to 134 atoms): 22 to 227 s each on 16 vCPUs (AMD EPYC).", "searches for saddles and their ends with a learned potential, and not DFT (134 atoms): 33 s on one shared H100.", "rev-vdW-DF2 force constants of an adsorbate by finite differences in our DFT code, 4 runs (134 atoms): 978 to 2,422 s each on 16 vCPUs (AMD EPYC, Intel Xeon)."]}